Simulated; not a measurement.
{"formula": "Ba2(TeO2)(TeO3)", "space_group": "Pm", "property": "band gap", "method": {"name": "HSE06, without phonons or spin–orbit coupling, but for the values that name the coupling", "program": "dft", "known_error": "In our tests on 150 semiconductors to which it gave 1 to 4 eV, HSE06 missed the measured gap by 0.3 eV on average, and was up to about 1 eV too narrow in ionic ones."}, "notes": ["The change that spin–orbit coupling makes to the gap is from HSE06 made self-consistent with it.", "Coordinates of k are in the reciprocal axes of the conventional cell."], "structure": {"cell": {"a": 4.557, "b": 5.973, "c": 7.169, "beta": 107.08}, "sites": [["Ba", "1a", 0, 0, 0], ["Ba", "1b", 0.3273, 0.5, 0.6427], ["Te", "1a", 0.7165, 0, 0.4633], ["Te", "1b", 0.604, 0.5, 0.1764], ["O", "1a", 0.2917, 0, 0.4289], ["O", "2c", 0.4915, 0.2592, 0.9894], ["O", "2c", 0.8311, 0.2358, 0.642]], "relaxed_in": "r²SCAN", "starting_structure": "a calculated one from the Alexandria database"}, "values": {"band_gap_eV": 1.48, "gap_type": "indirect", "valence_top_at": "Γ", "conduction_bottom_at": "zone-boundary point k = (0.5, 0, −0.5)", "least_direct_gap_eV": 1.77, "least_direct_gap_at": "Γ", "band_gap_with_spin_orbit_eV": 1.52, "least_direct_gap_with_spin_orbit_eV": 1.81}, "ground_state": {"method": "r²SCAN", "program": "dft", "energy_above_hull_meV_per_atom": 83, "band_gap_eV": 0.81, "band_gap_with_spin_orbit_eV": 0.83, "magnetic_order": "none"}, "notes_on_the_results": {"notes": ["The remaining notes are on the crystal's structure and ground state.", "The crystal's relaxation began in space group P1 with 9 atoms in the primitive cell, and ended within 0.03 Å of the higher symmetry of space group Pm."]}, "run_times": {"this_property": ["HSE06 single point with band energies, 2 runs (9 atoms): 11 s (36 k-points, bands at 1 k-point) and 26 s (96 k-points, bands at 4 k-points) on 16 vCPUs (AMD EPYC).", "HSE06+SOC single point with band energies (9 atoms, 36 k-points, bands at 1 k-point): 83 s on 16 vCPUs (AMD EPYC).", "Together these used 32 vCPU-minutes."]}}